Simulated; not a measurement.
{"formula": "La5YGa6", "space_group": "Cmmm", "property": "orbital make-up of the electronic states", "method": {"name": "r²SCAN, with Löwdin's projections of the states", "program": "our DFT code", "known_error": "In our tests on 61 crystals, our DFT code and VASP agreed within 0.05 eV on a centre and 1 point on a share nine times in ten, but another choice of orbitals often changes a share by 10 to 60% of itself, and typically moves a centre by 0.1 eV, or by 0.3 for an early metal's d and 0.7 for a metal's p."}, "notes": ["Our DFT code projects the states on free atoms' orbitals, made orthogonal by Löwdin's method, and our own script averages over energy, so counts and shares are approximate.", "A shell's centre is the mean energy of the middle 80% of its filled states, over all its element's atoms, and its marks are the means around their 10% and 90% points. Its count includes its share of the bonds, so a formally empty shell has one too.", "Energies are from the Fermi level, and states are counted down to −12 eV, or −17 for La 5d, Y 4d, Ga 4s and Ga 4p. A shell may have gaps between its marks, so its centre is a mean and needn't be a level. Weight in a distant band can pull a mark far out, and the centre too.", "Densities of states are of both spins, and are converged to about 5%, except beside narrow peaks and in dips. Those at the Fermi level are averaged over about 0.1 eV, so beside a steep edge they take in its tail.", "The rest of the states lies in shells that aren't named, such as most elements' outer s, or in no orbital, as between the atoms. Most metals' empty p shells aren't projected on, so their neighbours' counts and shares take in part of that weight.", "The d shells of La and Y are wide enough to take in part of the neighbours' states, so their weight in the filled states and at the Fermi level can be too high.", "The f shell of La is empty in the free atom, so its count is mixed in from other states, and its weight in the filled states and at the Fermi level depends much on the projection."], "structure": {"cell": {"a": 5.279, "b": 15.885, "c": 7.469}, "sites": [["La", "2a", 0, 0, 0], ["La", "4i", 0, 0.3274, 0], ["La", "4j", 0, 0.3338, 0.5], ["Y", "2d", 0, 0, 0.5], ["Ga", "4l", 0, 0.5, 0.2566], ["Ga", "8n", 0, 0.1606, 0.2582]], "relaxed_in": "r²SCAN", "starting_structure": "a calculated one from the Alexandria database"}, "values": {"filled_shells": {"La 5d": {"electrons_per_atom": 2.2, "centre_eV": -1.99, "lower_mark_eV": -5.9, "upper_mark_eV": -0.3}, "La 4f": {"electrons_per_atom": 0.2, "centre_eV": -1.05, "lower_mark_eV": -3.7, "upper_mark_eV": -0.2}, "Y 4d": {"electrons_per_atom": 1.9, "centre_eV": -2.01, "lower_mark_eV": -5.9, "upper_mark_eV": -0.3}, "Ga 4s": {"electrons_per_atom": 1.2, "centre_eV": -5.95, "lower_mark_eV": -6.8, "upper_mark_eV": -4.1}, "Ga 4p": {"electrons_per_atom": 1.9, "centre_eV": -1.54, "lower_mark_eV": -3.7, "upper_mark_eV": -0.4}}, "states_at_the_fermi_level_per_eV_per_atom": 0.43, "mean_states_per_eV_per_atom_in_ranges_from_the_fermi_level": {"−1.5 to 0 eV": 0.71, "−0.3 to 0 eV": 0.64, "0 to 0.3 eV": 0.35, "0 to 1.5 eV": 1.03}, "shares_at_the_fermi_level_percent": {"La 5d": 48, "Ga 4p": 29, "Y 4d": 9, "La 4f": 7, "Ga 4s": 4, "the rest": 3}, "states_at_the_fermi_level_per_eV_per_atom_of_its_element": {"La 5d": 0.49, "La 4f": 0.07, "Y 4d": 0.48, "Ga 4s": 0.031, "Ga 4p": 0.25}}, "ground_state": {"method": "r²SCAN", "program": "our DFT code", "energy_above_hull_meV_per_atom": 78, "magnetic_order": "none"}, "notes_on_the_results": {"notes": ["Within 1.5 eV of the Fermi level the density of states, per eV and atom and averaged over about 0.1 eV, is highest (1.93) at +1.00 eV. Within 1.5 eV of the Fermi level it is lowest (0.34) at +0.20 eV."]}, "run_times": {"this_property": ["Our DFT code, r²SCAN single point with density of states (12 atoms, 245 k-points, 1,521-point k-mesh for the density of states): 45 s on 16 vCPUs (AMD EPYC)."]}}